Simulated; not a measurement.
{"formula": "LaFe6Sn6", "space_group": "P6/mmm", "property": "magnetic moments under pressure", "method": {"name": "r²SCAN, from cells of slightly less and more volume with the shape and atoms relaxed, at 0 K", "program": "dft", "known_error": "In our tests of r²SCAN on three strongly magnetic metals, the net moment's fall with pressure was within 12% of the measured one in two of them, but three times too small in YFe₂, and in 29 crystals whose d ln m/d ln V was 1 or more, another meta-GGA found no magnetic order in half, and typically differed by a factor of two in the rest."}, "notes": ["The values leave out spin–orbit coupling.", "The remaining notes are on the crystal's structure and ground state.", "r²SCAN puts the magnetic metals Cr, Fe and Co too low in energy beside many of their compounds, so one that has been made can seem unstable, most of all where that element is among its competing phases. r²SCAN puts grey tin, the reference for Sn, about 0.1 eV per atom too far below white tin, the metal (against the real difference in Mehl et al., arXiv:2010.07168). So a metal's formation energy can be about 0.1 eV too high for each Sn atom, as our fit to measured intermetallics also finds, with a wide scatter. That changes its energy above the hull only where elemental Sn is a competing phase.", "r²SCAN can give a metal moments that are too large, or that the real one lacks, and can choose the wrong order."], "values": {"log_moment_slope_with_log_volume": 0.68, "hydrostatic_bulk_modulus_GPa": 93.4}, "structure": {"cell": {"a": 5.497, "c": 9.079}, "sites": [["La", "1a", 0, 0, 0], ["Fe", "6i", 0.5, 0, 0.2472], ["Sn", "2c", "1/3", "2/3", 0], ["Sn", "2d", "1/3", "2/3", 0.5], ["Sn", "2e", 0, 0, 0.3416]], "relaxed_in": "r²SCAN", "starting_structure": "a guess, made by putting other elements into a known structure and scaling its cell"}, "ground_state": {"method": "r²SCAN", "program": "dft", "energy_above_hull_meV_per_atom": 125, "magnetic_order": "antiferromagnetic"}, "notes_on_the_results": {"notes": ["With 2% less and more volume (steps of 0.02 in ln V), and the shape and atoms relaxed, in the same magnetic order, the pressure changes by +1.95 and −1.79 GPa, which is a bulk modulus of 93.4 GPa. Each 1% of volume changes a by 0.36% and c by 0.28%.", "The integral of the spin density's size, which is 1.46 μB per atom, changes by −1.40% when squeezed and by +1.34% when stretched, so d ln m/d ln V is 0.68."]}, "run_times": {"this_property": ["r²SCAN relaxation in a fixed cell, 5 runs (26 atoms, 243 k-points, spin-polarised): from 47 s (1 step) to 3.5 min (3 steps) on 16 vCPUs (Intel Xeon), summing to 8.9 min."]}}